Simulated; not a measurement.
{"material": "amorphous As₁₆Ge₁₅Te₆₉", "nominal_atomic_percent": {"As": 16.0, "Ge": 15.0, "Te": 69.0}, "how_its_cells_were_made": "A learned potential (a NEP) cooled 6 melts of about 100 atoms (starting temperature 1200 K) at 0.7 K/ps, under 0.3 GPa, and another, PET-MAD, annealed them. VASP, in r²SCAN+rVV10 without spin, then relaxed each glass's atoms and volume at 0 K. The melts were cooled under a load, which was chosen to bring six trial glasses near their measured densities. So fast a quench leaves more disorder than a real glass has, and the composition may really crystallise or unmix.", "cells": 6, "density": {"method": "The volume that VASP's r²SCAN+rVV10 gave after the learned potential's quench.", "known_error": "It was about 4% under the measured density in 32 chalcogenide glasses and films.", "g_per_cm3": 5.39}, "thermal_conductivity": {"method": "Calculated by the harmonic theory of Allen and Feldman, in r²SCAN+rVV10 without spin, by our plane-wave PAW DFT code. That relaxed each cell's atoms again at its volume, to 0.003 eV/Å, and found its force constants by perturbation theory, at 300 eV and Γ. They were interpolated to 4×4×4 wavevectors, with the long-ranged forces of the Born charges. Those forces are left out in cells 1, 2 and 6, where the filled and empty levels at that k-point, which may be a defect's, lie within 0.5 eV, and the levels there are smeared by 0.05 eV. A mode's diffusivity sums its couplings to the others by the heat flux, and we gave that sum's delta function a Gaussian's standard deviation of 0.28 to 0.29 meV, which is four spacings of the lower half of the modes. The modes have Bose–Einstein statistics, and the structure is frozen at every temperature. Anharmonicity, the long free paths of sound waves, any electrons' heat and a film's interfaces are left out.", "known_error": "It usually reads low, and it failed its check on changes. For about 35 chalcogenide glasses and films at room temperature, it gave a median of about 0.75 of the measured value, and 0.6 to 1.15 for eight in ten. Most bulk selenides read about 0.7, as did Ge₂Sb₂Te₅, the best-measured film, while one laboratory's films and two Te-rich glasses mostly read high. It followed the changes among bulk Ge–Ga–Se glasses, but among like tellurides it did worse than assuming none. Other temperatures are unchecked, and many such glasses soften or crystallise below 600 K.", "numerical_tests": "In tests on about ten chalcogenide cells, another k-point moved the value at 300 K by up to 4%, and the recommended 500 eV by about 1% at most. Leaving out the Born charges' forces lowered it by 2 to 6%. VASP's force constants, with our own sum, gave 7% more in one cell. Twice the atoms moved GeSe₂'s by −1 ± 3%.", "cautions": ["Some of these results are doubtful; see the notes after them."], "at_300_k_w_per_m_k": 0.128, "its_standard_error_over_the_cells": 0.004, "by_cell_at_300_k_w_per_m_k": {"1": 0.126, "2": 0.135, "3": 0.117, "4": 0.121, "5": 0.129, "6": 0.143}, "thermal_diffusivity_at_300_k_mm2_per_s": 0.109, "by_temperature_w_per_m_k": {"100 K": 0.122, "150 K": 0.126, "200 K": 0.127, "250 K": 0.128, "300 K": 0.128, "400 K": 0.129, "500 K": 0.129, "600 K": 0.129}, "notes_on_the_results": {"cautions": ["In cells 1, 2 and 6, some interpolated modes away from Γ are imaginary, and are left out."]}}, "minimum_thermal_conductivity": {"method": "Cahill and Pohl's formula, for comparison, with the speeds of sound from Voigt's averages of VASP's r²SCAN+rVV10 elastic constants. For those a learned potential proposed how the ions follow a strain.", "known_error": "It reads high. For about 35 chalcogenides, the value at 300 K was a median 1.3 times the measured one, and 1.1 to 2.1 for eight in ten. Such cells' Young's moduli average about 14% under the measured ones, so the speeds are probably a little low.", "longitudinal_and_transverse_speeds_km_per_s": [2.18, 1.18], "at_300_k_w_per_m_k": 0.24, "at_high_temperature_w_per_m_k": 0.24}, "thermodynamics": {"method": "Our harmonic sums over the same r²SCAN+rVV10 modes of our DFT code, at constant volume.", "known_error": "They weren't checked against measurements. They leave out anharmonicity, expansion, the glass transition and the configurational entropy.", "heat_capacity_j_per_g_k": {"100 K": 0.179, "150 K": 0.201, "200 K": 0.21, "250 K": 0.215, "300 K": 0.218, "400 K": 0.221, "500 K": 0.222, "600 K": 0.223}, "vibrational_entropy_at_300_k_j_per_k_and_mole_of_atoms": 47.8, "zero_point_energy_mev_per_atom": 20.0}, "vibrations": {"method": "Our sums over the same harmonic r²SCAN+rVV10 modes and Allen–Feldman diffusivities of our DFT code, with the cells pooled. A participation ratio is 1 where all atoms share a mode's energy equally.", "known_error": "They weren't checked against measurements. In four cells of various glasses, VASP's wavenumbers agreed within about 5 cm⁻¹ (root mean square). So small a cell describes the lowest band poorly, and overstates a localised mode's participation ratio.", "columns": ["per cent of the modes", "their mean diffusivity in mm²/s", "per cent of the conductivity at 300 K", "their mean participation ratio at Γ", "per cent of the infrared intensity at Γ, by the Born charges of cells 3, 4 and 5"], "by_wavenumber_per_cm": {"0 to 20": [3.7, 0.455, 15.9, 0.39, 1.0], "20 to 40": [12.3, 0.249, 29.0, 0.45, 3.8], "40 to 60": [15.1, 0.175, 24.9, 0.45, 6.2], "60 to 80": [15.3, 0.119, 17.0, 0.43, 9.4], "80 to 100": [10.8, 0.067, 6.7, 0.31, 10.1], "100 to 120": [4.4, 0.035, 1.4, 0.13, 9.9], "120 to 140": [5.7, 0.027, 1.4, 0.13, 9.9], "140 to 160": [5.7, 0.02, 1.0, 0.1, 10.4], "160 to 180": [6.3, 0.013, 0.7, 0.08, 7.8], "180 to 200": [6.7, 0.01, 0.6, 0.08, 10.2], "200 to 220": [6.8, 0.013, 0.8, 0.08, 10.8], "220 to 240": [5.4, 0.01, 0.5, 0.07, 8.8], "240 to 260": [1.5, 0.004, 0.0, 0.04, 1.6], "260 to 280": [0.2, 0.0, 0.0, 0.02, 0.1], "280 to 300": [0.1, 0.0, 0.0, 0.02, 0.0]}}, "dielectric_response": {"method": "Perturbation theory in r²SCAN+rVV10 by our DFT code, on one shifted k-point, with the ions' part from the harmonic modes at Γ. One soft mode can dominate that part in a cell, so these are medians over cells 3, 4 and 5.", "known_error": "These weren't checked against measurements, and defect levels in a quenched cell's gap can inflate them. In 99 chalcogenide cells the electronic constant was a median 6% above that of a method in VASP, and the static one 9%. In cells 3, 4 and 5, the program warned that the k-points may be too few for this response.", "electronic_dielectric_constant": 16.0, "static_dielectric_constant": 25.1, "mean_born_charges_e": {"As": 1.09, "Ge": 2.08, "Te": -0.69}}, "run_times": ["r²SCAN+rVV10 relaxation, perturbation theory and Allen–Feldman sums in our DFT code, 3 runs (100 atoms): 3,031 to 5,045 s each on 16 vCPUs (AMD EPYC).", "r²SCAN+rVV10 relaxation, perturbation theory with a field and Allen–Feldman sums in our DFT code, 3 runs (100 atoms): 3,163 to 3,265 s each on 16 vCPUs (AMD EPYC)."]}